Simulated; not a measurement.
{"formula": "Rb2Mg3HgF12", "space_group": "R-3m", "property": "effective masses", "method": {"name": "r²SCAN without spin–orbit coupling or phonons, as the bare bands' conductivity masses, averaged over each edge's carriers at 300 K", "program": "The DFT code and BoltzTraP2 26.3.1"}, "notes": ["A carrier's mass is the harmonic mean over directions.", "The distance to the next band is the least at one k-point, among the states within 0.1 eV of the edge.", "A density-of-states mass is that of one band with both spins which would hold as many carriers.", "The moments are held in their order, which a real crystal may have lost at 300 K. Another order, even of nearly the same energy, can halve or double a heavy mass.", "Values are capped at 50 mₑ. A heavier mass is only rough, and the interpolation's noise can make it far too light.", "Coordinates of k are in the reciprocal axes of the conventional cell.", "The remaining notes are on the crystal's structure and ground state.", "r²SCAN can choose the wrong magnetic order, or give one to a crystal that really has none."], "caution": "Some of these results are doubtful; see the notes after them.", "values": {"electron_mass_mₑ": "over 50", "electron_masses_by_direction_mₑ": {"in the ab plane": "over 50", "along c": "over 50"}, "electron_density_of_states_mass_mₑ": 27, "effective_density_of_conduction_states_at_300_K_per_cm3": 3.5e+21, "conduction_bottom_at": "near k = (0.22, 0.22, 0)", "distance_to_the_next_conduction_band_of_its_spin_eV": 0.0, "distance_to_the_conduction_bottom_of_the_other_spin_eV": 4.73, "hole_mass_mₑ": 5.2, "hole_masses_by_direction_mₑ": {"in the ab plane": 3.5, "along c": "over 50"}, "hole_density_of_states_mass_mₑ": 9.0, "effective_density_of_valence_states_at_300_K_per_cm3": 6.8e+20, "valence_top_at": "near k = (0.33, 0.33, 0)", "distance_to_the_next_valence_band_of_its_spin_eV": 0.0, "distance_to_the_valence_top_of_the_other_spin_eV": 0.05}, "structure": {"cell": {"a": 7.281, "c": 18.378}, "sites": [["Rb", "6c", 0, 0, 0.4007], ["Mg", "9d", 0.5, 0, 0.5], ["Hg", "3a", 0, 0, 0], ["F", "18h", 0.1293, 0.8707, 0.1806], ["F", "18h", 0.1445, 0.8555, 0.9443]], "relaxed_in": "r²SCAN", "starting_structure": "a calculated one from the Alexandria database"}, "ground_state": {"method": "r²SCAN", "program": "dft", "energy_above_hull_meV_per_atom": 62, "magnetic_order": "ferromagnetic"}, "notes_on_the_results": {"notes": ["Electrons, whose edge lies at a point near k = (0.22, 0.22, 0): 110 mₑ in the ab plane and 120 along c, with a harmonic mean of 110. Their density-of-states mass, that of one band with both spins which would hold as many carriers as all their valleys do, is 26.8 mₑ. At the edge's own wavevector, the next band of its spin lies 0.03 eV higher. Among the states within 0.1 eV of the edge, that vertical distance falls to zero. The other spin's edge lies about 4.73 eV higher.", "Holes, whose edge lies at a point near k = (0.33, 0.33, 0): 3.49 mₑ in the ab plane and 850 along c, with a harmonic mean of 5.22. Their density-of-states mass, that of one band with both spins which would hold as many carriers as all their valleys do, is 9.03 mₑ. At the edge's own wavevector, the next band of its spin lies 0.28 eV lower. Among the states within 0.1 eV of the edge, that vertical distance falls to zero. The other spin's edge lies about 0.05 eV lower.", "HSE06 puts the conduction bottom near k = (0.33, 0.33, 0), so the electrons' masses may differ from these.", "The gap of these bands, 0.57 eV, is well under HSE06's, 1.69, so their edges may be other states than the real ones, or have other shapes.", "The remaining notes are on the crystal's structure and ground state.", "The spins lie 7.3 Å or more apart and hardly couple, so they would be paramagnetic at all but the lowest temperatures.", "At its size, the gap in r²SCAN is typically 20 to 40% too narrow, by our tests, and can be under half the real one."], "on_the_method": {"known_error": "We have no test on magnets or on bands as narrow as its electrons' and holes', whose masses depend strongly on the functional, and whose real carriers often hop as small polarons."}}, "run_times": {"this_property": ["r²SCAN single point with band energies, 6 runs (18 atoms, 150 k-points, spin-polarised): from 14 s (bands at 32 k-points) to 75 s (bands at 320 k-points) on 16 vCPUs (Intel Xeon), summing to 4.2 min.", "BoltzTraP2, band interpolation and Boltzmann transport (18 atoms, 11 bands, 419 irreducible k-points): 6 s on 4 vCPUs (AMD EPYC).", "Together these used 68 vCPU-minutes."]}}